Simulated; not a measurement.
{"formula": "Al2SiO4(OH)2", "space_group": "Pnma", "property": "relaxed structure and ground state", "method": {"name": "LDA", "program": "dft", "in_general": "The crystal is relaxed with density functional theory in a plane-wave PAW code, using LDA, the local density approximation, with spin. DFT starts from a learned potential's guess (PET-MAD or PET-OMat) where that lies near the starting structure, and from the starting structure too where the guess goes far. A few collinear magnetic orders are tried wherever a moment survives, and the relaxation keeps the starting symmetry unless such an order lowers it. All this is at 0 K, for perfectly ordered crystals, without zero-point energy, spin–orbit coupling, a Hubbard U or long-range dispersion forces.", "caveats": ["Its PAW files were made for PBE, and in tests two programs' LDA formation energies typically differed by 0.01 eV per atom, and by 0.02 in oxides.", "The real crystal has each H in one of two places at random. This is an ordered model of it."]}, "structure": {"cell": {"a": 8.902, "b": 8.454, "c": 4.61}, "sites": [["Al", "8d", 0.1299, 0.0802, 0.0964], ["H", "8d", 0.2208, 0.1372, 0.5635], ["Si", "4c", 0.439, 0.25, 0.8991], ["O", "4c", 0.0294, 0.25, 0.292], ["O", "4c", 0.2529, 0.25, 0.9253], ["O", "8d", 0.0069, 0.5939, 0.2142], ["O", "8d", 0.2484, 0.5642, 0.9099]], "relaxed_in": "LDA", "starting_structure": "a calculated one from the Open Quantum Materials Database", "before_relaxation": {"space_group": "Pnma", "cell": {"a": 8.948, "b": 8.479, "c": 4.662}, "sites": [["Al", "8d", 0.1298, 0.0802, 0.0974], ["H", "8d", 0.2211, 0.1383, 0.5615], ["Si", "4c", 0.4392, 0.25, 0.9004], ["O", "4c", 0.0276, 0.25, 0.2897], ["O", "4c", 0.2531, 0.25, 0.9283], ["O", "8d", 0.0061, 0.5933, 0.2162], ["O", "8d", 0.2482, 0.5652, 0.9115]]}}, "values": {"volume_Å3_per_atom": 7.89, "density_g_per_cm3": 3.45, "formation_energy_eV_per_atom": -2.761, "band_gap_eV": 5.56, "least_direct_gap_eV": 5.56, "magnetic_order": "none"}, "notes_on_the_results": {"notes": ["Relaxed Al₂SiO₄(OH)₂: space group Pnma, 44 atoms in the primitive cell, 7.89 Å³ per atom, 3.45 g/cm³", "Neighbours: Al has 6 O at 1.81 to 1.97 Å [AlO₆ octahedron, angles 84 to 100°]. H has 1 O at 0.98 Å, and faces 1 O at 1.94 Å (O–H···O 153°). Si has 4 O (3 at 1.64 and 1 at 1.66 Å) [SiO₄ tetrahedron, angles 107 to 115°]. O1, O2 and O3 have 1 Si at 1.64 to 1.66 Å and 2 Al at 1.88 to 1.97 Å. O4 has 1 H at 0.98 Å and 2 Al at 1.81 and 1.83 Å (Al–O–Al 140°). The shortest Al–Al distance is 2.82 Å and Al–Si 3.18 Å.", "Formation energy: −2.761 eV per atom, from fcc Al (space group Fm-3m), H₂ molecules, Si (space group Fd-3m) and O₂ molecules.", "Magnetism: no moments survive from a start with parallel spins.", "Band gap (LDA): 5.56 eV, direct, at Γ."]}, "run_times": {"this_calculation": ["The learned potential PET-MAD, first guess at the structure, which DFT may not use (44 atoms): 22 s on 4 vCPUs (AMD EPYC).", "LDA single point (44 atoms, 45 k-points, spin-polarised): 12 s on 4 vCPUs (AMD EPYC).", "LDA single point (44 atoms, 108 k-points): 13 s on 16 vCPUs (Intel Xeon).", "LDA relaxation (44 atoms, 45 k-points, 7 steps): 13 s on 16 vCPUs (Intel Xeon).", "LDA single point with band energies (44 atoms, 45 k-points, bands at 52 k-points): 14 s on 16 vCPUs (AMD EPYC).", "LDA single point with band energies, 2 runs (44 atoms, 45 k-points): 8 s (bands at 10 k-points) and 16 s (bands at 6 k-points) on 4 vCPUs (AMD EPYC).", "Together these used 15 vCPU-minutes."]}}